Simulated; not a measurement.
{"formula": "Hf2PtAs", "space_group": "P2_1/m", "property": "Bader charges", "method": {"name": "r²SCAN, with Bader's analysis of the density", "program": "our DFT code", "known_error": "In our tests on over 100 crystals, our DFT code's and VASP's mean charges of an element differed by 0.01 e in the median, and by about 0.3 e at most, in perchlorates, where our DFT code's match a calculation with all the electrons."}, "notes": ["Sites are numbered by element in the order of the structure's list, and are given only where an element's atoms differ by 0.05 e or more.", "A Bader charge is not an oxidation state: in a salt it's usually smaller, and in an alloy it also counts how the atoms share the space.", "Our own script averages the atoms' charges, and gives any maximum of the density on a bond between two like atoms of a non-metal or metalloid to those atoms.", "Electrons between the atoms, as in an electride, count as an atom's unless the density has a maximum there.", "The values leave out spin–orbit coupling."], "values": {"mean_charges_e": {"Hf": 1.72, "Pt": -2.09, "As": -1.36}, "charges_of_unlike_sites_e": {"Hf1": 1.63, "Hf2": 1.82}, "mean_basin_volumes_Å3": {"Hf": 14.0, "Pt": 25.3, "As": 21.8}}, "structure": {"cell": {"a": 5.378, "b": 3.796, "c": 7.802, "beta": 109.48}, "sites": [["Hf", "2e", 0.2038, 0.25, 0.4271], ["Hf", "2e", 0.7229, 0.25, 0.9279], ["Pt", "2e", 0.1325, 0.25, 0.805], ["As", "2e", 0.615, 0.25, 0.3039]], "relaxed_in": "r²SCAN", "starting_structure": "a calculated one from the Alexandria database"}, "ground_state": {"method": "r²SCAN", "program": "our DFT code", "energy_above_hull_meV_per_atom": 102, "magnetic_order": "none"}, "run_times": {"this_property": ["Our DFT code, r²SCAN single point with Bader charges (8 atoms, 616 k-points): 34 s on 16 vCPUs (Intel Xeon)."]}}